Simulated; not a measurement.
{"formula": "VFeBeAl", "space_group": "F-43m", "property": "refractive index and optical absorption", "method": {"name": "r²SCAN by independent particles, moved to HSE06's gap, without excitons, local fields, phonons or spin–orbit coupling", "program": "dft", "known_error": "In our tests on 54 crystals with direct gaps over 1.2 eV, it missed the refractive index measured below the gap by 3% on average, while Abbe numbers were about a quarter too high, and absorption near the edge was often only half the measured."}, "notes": ["The onsets share the error of HSE06's gap. In our tests on eight compounds of Cr, Fe, Co or Ni without moments, HSE06's gap was always wider than the measured one, by 0.5 to 2.3 eV, about as much as it lay above plain r²SCAN's.", "Coordinates of k are in the reciprocal axes of the conventional cell.", "The remaining notes are on the crystal's structure and ground state.", "r²SCAN puts the magnetic metals Cr, Fe and Co too low in energy beside many of their compounds, so one that has been made can seem unstable, most of all where that element is among its competing phases.", "In an intermetallic compound, boride, carbide or silicide of a transition metal, the gap in r²SCAN can be too wide as well as too narrow."], "caution": "Some of these results are doubtful; see the notes after them.", "values": {"refractive_index_at_long_wavelengths": 6.12, "electronic_permittivity": 37.5, "refractive_index_at_589_nm": 3.81, "abbe_number": null, "onset_of_direct_absorption_at_1_per_μm_eV": 1.0, "onset_above_band_gap_eV": 0.27, "onset_of_direct_absorption_at_10_per_μm_eV": 1.04, "direct_absorption_at_589_nm_per_μm": 78, "efficiency_of_an_ideal_solar_cell_0.5_μm_thick_by_direct_absorption_percent": 19.9}, "structure": {"cell": {"a": 5.618}, "sites": [["V", "4a", 0, 0, 0], ["Fe", "4c", 0.25, 0.25, 0.25], ["Be", "4d", 0.75, 0.75, 0.75], ["Al", "4b", 0.5, 0.5, 0.5]], "relaxed_in": "r²SCAN", "starting_structure": "a calculated one from the Open Quantum Materials Database"}, "ground_state": {"method": "r²SCAN", "program": "dft", "energy_above_hull_meV_per_atom": 57, "magnetic_order": "none"}, "notes_on_the_results": {"notes": ["Every transition is moved up by 0.14 eV, which makes the least direct gap 1.00 eV, as in HSE06. The band gap in HSE06 is 0.73 eV, and without phonons nothing is absorbed between the two.", "The transition across r²SCAN's least direct gap, at a point near k = (0.95, 0.5, 0), is weak: its Kane energy 2|p|²/m is 0.67 eV, as a mean over polarisations. No transition at that point up to 3.0 eV higher has a mean Kane energy of 1 eV. But absorption is strong just above that gap, so the transition across the least direct gap doesn't describe the edge.", "Up to 8 eV, the mean ε₂, smoothed by 0.1 eV, has peaks of 78 at 1.5 eV, 12 at 4.6 eV and 8.6 at 6.0 eV.", "Light of 589 nm lies above the direct gap, so the index there is the real part of a complex one, which we haven't tested and which can change fast with the wavelength. The index doesn't rise from 656 nm to 486, where it is 3.80 and 3.55, so it has no Abbe number.", "Sunlight (AM1.5G) offers 58.7 mA/cm² above the band gap of 0.73 eV, of which a film 500 nm thick on a mirror, with no reflection at its front, absorbs 48.0 by direct transitions. With only the radiative loss of a perfect absorber with that gap, a film's efficiency would be 19.9%."]}, "run_times": {"this_property": ["HSE06 single point with band energies (4 atoms, 7×7×7 k-mesh, bands at 6 k-points): 13 s on 16 vCPUs (Intel Xeon).", "r²SCAN single point with independent-particle optics (4 atoms, 9×9×9 k-mesh, 39 bands, k·p interpolation between the k-points): 28 s on 4 vCPUs (Intel Xeon).", "r²SCAN single point with independent-particle optics (4 atoms, 9×9×9 k-mesh, 1 k-point for the optics, 16 empty bands): 9 s on 4 vCPUs (Intel Xeon).", "Together these used 5.9 vCPU-minutes."]}}